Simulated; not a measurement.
{"formula": "C2H9NO6P2", "space_group": "P-1", "property": "large polarons", "method": {"name": "r²SCAN+rVV10, by Fröhlich's model and Feynman's solution of it, from the band masses, the Born charges and the vibrations at Γ, with the response to a field in r²SCAN", "program": "dft", "known_error": "In our tests on six simple semiconductors and halides, the electrons' coupling lay within 20% of the value that follows from measurements in five (listed by Devreese, arXiv:cond-mat/0004497) and was half of it in CuCl (whose measured phonon we took from memory), and holes, edges of d or f bands and compounds of Pb, Bi or Po weren't tested."}, "notes": ["Masses are in electron masses, at the polar phonons' energy from each band edge, and α is the Fröhlich coupling. The model leaves out short-range forces, which can trap a carrier whatever its α.", "Here k is in the reciprocal vectors of the cell that is given.", "The remaining notes are on the crystal's structure and ground state.", "The gap in r²SCAN+rVV10 is typically 20 to 30% too narrow, by our tests."], "caution": "Some of these results are doubtful; see the notes after them.", "values": {"electron_frohlich_coupling": null, "electron_polaron_binding_meV": null, "electron_polaron_mass_m_e": null, "hole_frohlich_coupling": null, "hole_polaron_binding_meV": null, "hole_polaron_mass_m_e": null, "mean_longitudinal_polar_phonon_meV": null}, "structure": {"cell": {"a": 5.51, "b": 5.865, "c": 11.196, "alpha": 83.16, "beta": 82.23, "gamma": 76.93}, "sites": [["C", "2i", 0.1104, 0.8265, 0.6396], ["C", "2i", 0.2004, 0.6448, 0.7425], ["H", "1a", 0, 0, 0], ["H", "1e", 0.5, 0.5, 0], ["H", "2i", 0.0352, 0.3953, 0.8621], ["H", "2i", 0.0524, 0.0443, 0.3267], ["H", "2i", 0.0585, 0.7421, 0.5678], ["H", "2i", 0.0633, 0.5517, 0.2752], ["H", "2i", 0.1695, 0.3561, 0.1774], ["H", "2i", 0.2585, 0.9181, 0.6023], ["H", "2i", 0.338, 0.3536, 0.5138], ["H", "2i", 0.4543, 0.9288, 0.1956], ["P", "2i", 0.2852, 0.7785, 0.8684], ["P", "2i", 0.4631, 0.4199, 0.6812], ["O", "2i", 0.075, 0.9924, 0.8942], ["O", "2i", 0.2933, 0.5894, 0.9749], ["O", "2i", 0.3391, 0.2846, 0.6029], ["O", "2i", 0.3368, 0.4668, 0.3889], ["O", "2i", 0.4427, 0.7457, 0.2108], ["O", "2i", 0.4624, 0.1579, 0.1742], ["N", "2i", 0.0091, 0.4772, 0.2073]], "relaxed_in": "r²SCAN+rVV10", "starting_structure": "a measured one from the Crystallography Open Database"}, "ground_state": {"method": "r²SCAN+rVV10", "program": "dft", "energy_above_hull_meV_per_atom": 76, "magnetic_order": "none"}, "notes_on_the_results": {"notes": ["A vibration at Γ is imaginary, at 738i cm⁻¹, so the crystal would distort. That vibration's kinetic energy is 75% H and 16% P.", "ε∞ is 2.53. What follows is for the undistorted crystal, and leaves out any vibration that stays imaginary with the long wave's own field. By the others, 1/ε∞ − 1/ε₀, as a mean over directions, is 0.344. The longitudinal polar modes that screen most lie between 28 and 230 meV. One mean stands for them only roughly. Of all this, only ε∞ counts as a value.", "Electrons, at Γ: the conductivity mass is 0.76, and α uses ⟨√m⟩² = 0.76. Summed over the polar modes, α is 4.24, and with a mean phonon of 81 meV the length √(ħ/2mω) is 7.8 Å. The polaron is bound by 366 meV, and its mass is 2.2. None of these numbers for the electrons counts as a value, since the crystal would distort.", "Holes, at the zone-boundary point k = (0, 0.5, 0.5): the conductivity mass is 1.3, and α uses ⟨√m⟩² = 4.7. Summed over the polar modes, α is 9.88, and with a mean phonon of 87 meV the length √(ħ/2mω) is 3.0 Å. The polaron is bound by 1150 meV, and its mass is 340. With the band's anisotropy, the coupling is taken to add to the polaron's mass as α = 11.88 would in a round band. By direction and band, the masses run from about 1.2 to 42 or more, so one mass stands for them only roughly. The polaron's binding and mass are unsure, since so strongly coupled a carrier may well trap itself and hop, which a large polaron's model doesn't describe. None of these numbers for the holes counts as a value, since the crystal would distort, and since in some directions their band turns back short of the energy at which its mass is fitted, which can make the conductivity mass several times too light."]}, "run_times": {"this_property": ["r²SCAN+rVV10 finite-difference Γ-point phonons with their ground state (40 atoms, 32 k-points): 12 min on 16 vCPUs (Intel Xeon).", "r²SCAN DFPT permittivity and Born charges with their ground state (40 atoms, 32 k-points, further k-points of its own for the field's response): 25 s on 16 vCPUs (Intel Xeon).", "r²SCAN+rVV10 single point with band energies, 2 runs (40 atoms, 32 k-points, bands at 189 k-points): 23 to 28 s each on 16 vCPUs (Intel Xeon).", "Together these used 3.6 vCPU-hours."]}}